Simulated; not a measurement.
{"formula": "C14H12CuN8S2", "space_group": "C2/c", "property": "refractive index and optical absorption", "method": {"name": "r²SCAN+rVV10 by independent particles, moved to HSE06's gap, without excitons, local fields, phonons or spin–orbit coupling", "program": "dft", "known_error": "We have no test on magnets, and in our tests on 54 other crystals with direct gaps over 1.2 eV, it missed the refractive index measured below the gap by 3% on average."}, "notes": ["The onsets share the error of HSE06's gap. In our tests on 44 magnetic insulators of 3d metals, HSE06 missed the measured gap, mostly an edge of absorption, by 0.7 eV on average, and was usually too wide.", "Coordinates of k are in the reciprocal axes of the conventional cell.", "The remaining notes are on the crystal's structure and ground state.", "Without a U, the gap in r²SCAN+rVV10 of a compound with moments on an open d shell can be several times too narrow.", "r²SCAN+rVV10 can choose the wrong magnetic order, or give one to a crystal that really has none."], "caution": "Some of these results are doubtful; see the notes after them.", "structure": {"cell": {"a": 22.7, "b": 9.165, "c": 7.733, "beta": 102.2}, "sites": [["Cu", "4c", 0.25, 0.25, 0], ["C", "8f", 0.0233, 0.1373, 0.4757], ["C", "8f", 0.031, 0.1249, 0.9689], ["C", "8f", 0.0501, 0.285, 0.4581], ["C", "8f", 0.0541, 0.0117, 0.4442], ["C", "8f", 0.1423, 0.436, 0.8372], ["C", "8f", 0.1441, 0.2408, 0.691], ["C", "8f", 0.2142, 0.0603, 0.3616], ["N", "8f", 0.094, 0.4452, 0.7083], ["N", "8f", 0.0961, 0.3197, 0.6165], ["N", "8f", 0.1743, 0.3116, 0.8322], ["N", "8f", 0.2362, 0.0488, 0.9243], ["H", "8f", 0.0166, 0.3716, 0.4459], ["H", "8f", 0.0551, 0.2227, 0.9452], ["H", "8f", 0.0716, 0.2889, 0.3443], ["H", "8f", 0.0959, 0.0211, 0.3977], ["H", "8f", 0.1559, 0.4807, 0.4356], ["H", "8f", 0.1562, 0.137, 0.6434], ["S", "8f", 0.1841, 0.2104, 0.275]], "relaxed_in": "r²SCAN+rVV10", "starting_structure": "a measured one from the Crystallography Open Database"}, "values": {"refractive_index_at_long_wavelengths": 1.78, "electronic_permittivity": 3.16, "refractive_index_at_589_nm": 1.81, "refractive_index_at_589_nm_by_polarisation": {"at 24° from c": 1.67, "at 36° from a": 1.81, "along b": 1.94}, "birefringence_at_long_wavelengths": 0.247, "birefringence_at_589_nm": 0.268, "abbe_number": 31, "onset_of_direct_absorption_at_1_per_μm_eV": 3.47, "onset_above_band_gap_eV": 0.22, "onset_of_direct_absorption_at_10_per_μm_eV": 3.75, "direct_absorption_at_589_nm_per_μm": 0, "efficiency_of_an_ideal_solar_cell_0.5_μm_thick_by_direct_absorption_percent": 1.2}, "ground_state": {"method": "r²SCAN+rVV10", "program": "dft", "energy_above_hull_meV_per_atom": 243, "magnetic_order": "antiferromagnetic", "kind_of_order_is_decided_in_this_method": false}, "notes_on_the_results": {"notes": ["Every transition is moved up by 1.92 eV, which makes the least direct gap 3.26 eV, as in HSE06. That is also its band gap, to within 0.02 eV.", "The transition across r²SCAN+rVV10's least direct gap, at the zone-boundary point k = (0.5, 0.5, −0.5), is forbidden or nearly so: its Kane energy 2|p|²/m is under 0.01 eV. No transition at that point up to 3.0 eV higher has a mean Kane energy of 1 eV.", "Some polarisation reaches 1 per μm at 3.29 eV, but from 4.14 to 5.25 eV none does, and only at 5.39 eV do they all. The first polarisation lies along b and the last along b, 0° apart. In between, the strongest absorption falls back to 0.07 per μm, at 3.56 eV.", "Up to 10 eV, the mean ε₂, smoothed by 0.1 eV, has peaks of 0.51 at 3.8 eV, 1.2 at 6.0 eV and 5.9 at 7.7 eV.", "The shift exceeds the gap that it corrects, so the strength of the absorption near the edge is uncertain. Where that absorption is strong, the index is uncertain too, even at long wavelengths. In a magnet one shift for all transitions is crude, and those within an ion's own shell, which colour many such crystals, are missing. Local fields would lower the index and the absorption most for light polarised perpendicular to its chains.", "A weaker band lies below the main absorption, and the onset at 1 per μm may be either's.", "The remaining notes are on the crystal's structure and ground state.", "The magnetic order is undecided, since the lowest states are too close to rank with confidence."]}, "run_times": {"this_property": ["HSE06 single point with band energies (74 atoms, 9 k-points, bands at 7 k-points, spin-polarised): 69 s on 32 vCPUs (AMD EPYC).", "r²SCAN+rVV10 single point with independent-particle optics (74 atoms, 60 k-points, 324 bands, k·p interpolation between the k-points, spin-polarised): 3.5 min on 16 vCPUs (AMD EPYC).", "r²SCAN+rVV10 single point with independent-particle optics (74 atoms, 60 k-points, 1 k-point for the optics, 89 empty bands, spin-polarised): 3.2 min on 16 vCPUs (AMD EPYC).", "Together these used 2.4 vCPU-hours."]}}